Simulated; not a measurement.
{"formula": "La2Fe4Sb5", "space_group": "Cm", "property": "Bader charges", "method": {"name": "r²SCAN, with Bader's analysis of the density", "program": "our DFT code", "known_error": "In our tests on over 100 crystals, our DFT code's and VASP's mean charges of an element differed by 0.01 e in the median, and by about 0.3 e at most, in perchlorates, where our DFT code's match a calculation with all the electrons."}, "notes": ["Sites are numbered by element in the order of the structure's list, and are given only where an element's atoms differ by 0.05 e or more.", "A Bader charge is not an oxidation state: in a salt it's usually smaller, and in an alloy it also counts how the atoms share the space.", "Our own script averages the atoms' charges, and gives any maximum of the density on a bond between two like atoms of a non-metal or metalloid to those atoms.", "Electrons between the atoms, as in an electride, count as an atom's unless the density has a maximum there.", "The values leave out spin–orbit coupling.", "The remaining notes are on the crystal's structure and ground state.", "r²SCAN puts the magnetic metals Cr, Fe and Co too low in energy beside many of their compounds, so one that has been made can seem unstable, most of all where that element is among its competing phases.", "r²SCAN can give a metal moments that are too large, or that the real one lacks, and can choose the wrong order."], "values": {"mean_charges_e": {"La": 1.51, "Fe": 0.15, "Sb": -0.73}, "charges_of_unlike_sites_e": {"Fe1": 0.12, "Fe2": 0.18, "Fe3": 0.25, "Fe4": 0.04, "Sb1": -0.38, "Sb2": -0.62, "Sb3": -1.03, "Sb4": -1.0, "Sb5": -0.6}, "mean_basin_volumes_Å3": {"La": 23.2, "Fe": 13.7, "Sb": 31.0}}, "structure": {"cell": {"a": 26.904, "b": 4.445, "c": 4.344, "beta": 99.09}, "sites": [["La", "2a", 0, 0, 0], ["La", "2a", 0.3063, 0, 0.3091], ["Fe", "2a", 0.105, 0, 0.6371], ["Fe", "2a", 0.6074, 0, 0.0883], ["Fe", "2a", 0.6558, 0, 0.6752], ["Fe", "2a", 0.7081, 0, 0.2095], ["Sb", "2a", 0.1619, 0, 0.1962], ["Sb", "2a", 0.4043, 0, 0.9043], ["Sb", "2a", 0.5469, 0, 0.5357], ["Sb", "2a", 0.7621, 0, 0.7649], ["Sb", "2a", 0.9032, 0, 0.4024]], "relaxed_in": "r²SCAN", "starting_structure": "a calculated one from the Alexandria database"}, "ground_state": {"method": "r²SCAN", "program": "our DFT code", "energy_above_hull_meV_per_atom": 97, "magnetic_order": "antiferromagnetic"}, "notes_on_the_results": {"notes": ["The remaining notes are on the crystal's structure and ground state.", "The crystal's relaxation began in space group Imm2 with 11 atoms in the primitive cell, and didn't keep that symmetry."]}, "run_times": {"this_property": ["Our DFT code, r²SCAN single point with Bader charges (22 atoms, 196 k-points, spin-polarised): 2.2 min on 16 vCPUs (AMD EPYC)."]}}